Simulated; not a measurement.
{"formula": "Cd(BF4)I", "space_group": "C2/m", "property": "orbital make-up of the electronic states", "method": {"name": "r²SCAN+rVV10, with Löwdin's projections of the states", "program": "our DFT code", "known_error": "In our tests on 61 crystals, our DFT code and VASP agreed within 0.05 eV on a centre and 1 point on a share nine times in ten, but another choice of orbitals often changes a share by 10 to 60% of itself, and typically moves a centre by 0.1 eV, or by 0.3 for an early metal's d and 0.7 for a metal's p."}, "notes": ["Our DFT code projects the states on free atoms' orbitals, made orthogonal by Löwdin's method, and our own script averages over energy, so counts and shares are approximate.", "A shell's centre is the mean energy of the middle 80% of its filled states, over all its element's atoms, and its marks are the means around their 10% and 90% points. Its count includes its share of the bonds, so a formally empty shell has one too.", "What a shell has below the lowest energy that is counted, as in the 2s bands of N, O and F, is left out, so its count can be short.", "In our tests against measurement (in arXiv:1505.05245 and arXiv:2007.11150), r²SCAN put the d states of Zn and Cd 1.6 to 3.2 eV too high.", "Energies are from the valence-band top, and states are counted down to −12 eV, or −17 for Cd 4d. A shell may have gaps between its marks, so its centre is a mean and needn't be a level. Weight in a distant band can pull a mark far out, and the centre too.", "The shares of the highest filled and the lowest empty state are means over any states that are degenerate with them. Those within 0.3 eV can differ, since a flatter band nearby can outweigh that state.", "These states are calculated without spin–orbit coupling, which would split I 5p.", "The remaining notes are on the crystal's structure and ground state.", "The gap of a halide in r²SCAN+rVV10 is typically 25 to 35% too narrow, by our tests."], "caution": "Some of these results are doubtful; see the notes after them.", "values": {"filled_shells": {"Cd 4d": {"electrons_per_atom": 10.0, "centre_eV": -7.44, "lower_mark_eV": -8.2, "upper_mark_eV": -6.3}, "B 2p": {"electrons_per_atom": 0.8, "centre_eV": -6.99, "lower_mark_eV": -8.2, "upper_mark_eV": -5.2}, "I 5p": {"electrons_per_atom": 5.4, "centre_eV": -0.98, "lower_mark_eV": -2.9, "upper_mark_eV": -0.2}, "F 2p": {"electrons_per_atom": 5.6, "centre_eV": -4.84, "lower_mark_eV": -8.0, "upper_mark_eV": -3.1}}, "shares_within_0.3_eV_of_the_valence_band_top_percent": {"I 5p": 96, "F 2p": 2, "Cd 4d": 1, "the rest": 1}, "shares_within_0.3_eV_of_the_conduction_band_bottom_percent": {"I 5p": 20, "F 2p": 3, "B 2p": 1, "the rest": 75}, "shares_of_the_highest_filled_state_percent": {"I 5p": 96, "F 2p": 3, "Cd 4d": 1}, "shares_of_the_lowest_empty_state_percent": {"I 5p": 19, "F 2p": 2, "B 2p": 1, "the rest": 78}}, "structure": {"cell": {"a": 11.678, "b": 6.841, "c": 7.813, "beta": 123.88}, "sites": [["Cd", "4i", 0.1535, 0, 0.2158], ["B", "4i", 0.3893, 0, 0.6961], ["I", "4i", 0.0996, 0, 0.8238], ["F", "4i", 0.3659, 0, 0.4949], ["F", "4i", 0.4741, 0, 0.1566], ["F", "8j", 0.18, 0.3344, 0.2953]], "relaxed_in": "r²SCAN+rVV10", "starting_structure": "a calculated one from the Alexandria database"}, "ground_state": {"method": "r²SCAN+rVV10", "program": "our DFT code", "energy_above_hull_meV_per_atom": 56, "magnetic_order": "none"}, "notes_on_the_results": {"notes": ["The rest of the states lies in shells that aren't named, such as most elements' outer s, or in no orbital, as between the atoms. At the conduction-band bottom it is so large that the named shells are a poor description. Most metals' empty p shells aren't projected on, so their neighbours' counts and shares take in part of that weight."]}, "run_times": {"this_property": ["Our DFT code, r²SCAN+rVV10 single point with density of states (14 atoms, 5×5×5 k-mesh, 11×11×11 k-mesh for the density of states): 89 s on 16 vCPUs (Intel Xeon)."]}}